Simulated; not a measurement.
{"formula": "Rb3La2PmSe6", "space_group": "C2/m", "property": "band gap", "method": {"name": "HSE06, without phonons or spin–orbit coupling", "program": "our DFT code", "known_error": "In our tests on six semiconductors with 4f electrons in the core, HSE06's gap was narrower than the measured one, mostly an edge of absorption, by 0.35 eV on average and by up to 0.6."}, "notes": ["HSE06's band edges were sought on its k-mesh, at points where the ground state's bands lie at or near their edges, and where its own levels pointed to a narrower gap. So a place that symmetry doesn't fix is usually taken from those bands, and is only rough.", "Real 4f levels can lie within the gap, and absorb light below it.", "Coordinates of k are in the reciprocal axes of the conventional cell.", "The remaining notes are on the crystal's structure and ground state.", "Pm is calculated as trivalent, with its 4f electrons held in the core, so their moment and levels are left out. Its PAW file is pslibrary's, regenerated with an added f projector that was set by agreement with VASP."], "structure": {"cell": {"a": 7.612, "b": 13.185, "c": 8.289, "beta": 107.83}, "sites": [["Rb", "2a", 0, 0, 0], ["Rb", "4g", 0, 0.3325, 0], ["La", "4h", 0, 0.1665, 0.5], ["Pm", "2d", 0, 0.5, 0.5], ["Se", "4i", 0.2405, 0, 0.7042], ["Se", "8j", 0.2317, 0.3362, 0.7039]], "relaxed_in": "r²SCAN+rVV10", "starting_structure": "a calculated one from the Alexandria database"}, "values": {"band_gap_eV": 2.89, "gap_type": "indirect", "valence_top_at": "Γ", "conduction_bottom_at": "zone-boundary point k = (0, 1, 0)", "least_direct_gap_eV": 3.17, "least_direct_gap_at": "near k = (0.5, 0.39, −0.47)"}, "ground_state": {"method": "r²SCAN+rVV10", "program": "our DFT code", "energy_above_hull_meV_per_atom": 1, "band_gap_eV": 2.45, "magnetic_order_without_4f_moments": "none"}, "run_times": {"this_property": ["Our DFT code, HSE06 single point with band energies (12 atoms, 3×3×3 k-mesh, bands at 6 k-points): 3.5 min on 16 vCPUs (Intel Xeon)."]}}